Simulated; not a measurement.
{"formula": "CuSO3", "space_group": "C2/m", "property": "one free layer's structure and bands, and the energy to peel it off the crystal", "method": {"name": "r²SCAN+rVV10, with HSE06 for the gap that is marked so", "program": "dft", "known_error": "Layers with moments or a Hubbard U are all but untested against measurement, and in our tests of r²SCAN+rVV10 on others its exfoliation energies lay within the wide scatter of measurements for three crystals and 35% under the one measurement for a fourth, the gaps of 11 monolayers were on average a fifth narrower than tunnelling spectra give on a substrate (which itself narrows them), and the ionisation energies of three dichalcogenides were within 0.15 eV of the usual values on a substrate, so that with the narrow gaps their affinities came out 0.4 to 0.6 eV too large, while wide-gap BN's ionisation energy was 1.5 eV too small. Those tests were all without HSE06."}, "notes": ["The gap is called direct or indirect in the zone of the layer's magnetic cell.", "X lies along the layer's a, and Y along its b.", "The layer's values leave out spin–orbit coupling.", "The free layer keeps the order of spins that it has within the crystal, and no other was tried.", "The shortest contact between the crystal's layers is O–O.", "The layer was relaxed with about 14 Å of vacuum between its images, keeping its symmetry, and wasn't tested for distortions or unstable vibrations. Its cell is converged to about 0.3% by its stress, with any steps made between relaxations in fixed cells.", "The space group and the ground state are the bulk crystal's, as are the sizes of the errors in the later notes, though their warnings about the method hold for the layer too.", "The remaining notes are on the crystal's structure and ground state.", "r²SCAN binds monovalent Cu in oxides too weakly against divalent Cu and the metal, by about 0.1 eV for each Cu atom in our test against measurement. So it makes Cu₂O unstable against CuO and Cu, though the real one is stable.", "Without a U, the gap in r²SCAN+rVV10 of a compound with moments on an open d shell can be several times too narrow.", "r²SCAN+rVV10 can choose the wrong magnetic order, or give one to a crystal that really has none."], "caution": "Some of these results are doubtful; see the notes after them.", "values": {"exfoliation_energy_meV_per_Å2": 17.0, "exfoliation_energy_meV_per_atom": 37, "layer_band_gap_eV": 1.17, "layer_gap_is_direct": true, "layer_valence_top_at": "X", "layer_conduction_bottom_at": "X", "layer_band_gap_hse06_eV": 2.84, "layer_ionisation_energy_eV": 6.53, "layer_electron_affinity_eV": 5.36, "layer_magnetic_order": "antiferromagnetic", "layer_thickness_between_outermost_nuclei_Å": 3.94, "layer_strain_when_freed_percent": {"least": -0.5, "greatest": 0.1}, "layer_spacing_in_the_crystal_Å": 5.98, "shortest_contact_between_layers_Å": 3.2}, "structure": {"free_layer": {"layer_group_in_its_standard_setting": "c2/m11", "cell": {"a": 6.26, "b": 6.993, "gamma": 90.0}, "columns": ["element", "x", "y", "height_Å", "moment_within_its_sphere_μB"], "atoms": [["Cu", 0.25, 0.25, 0.0, 0.61], ["Cu", 0.25, 0.75, 0.0, 0.61], ["Cu", 0.75, 0.25, 0.0, -0.61], ["Cu", 0.75, 0.75, 0.0, -0.61], ["S", 0.0202, 0.0, -1.971, -0.01], ["S", 0.5202, 0.5, -1.971, 0.01], ["S", 0.4798, 0.5, 1.971, -0.01], ["S", 0.9798, 0.0, 1.971, 0.01], ["O", 0.3929, 0.3219, -1.635, 0.05], ["O", 0.3929, 0.6781, -1.635, 0.05], ["O", 0.8929, 0.1781, -1.635, -0.05], ["O", 0.8929, 0.8219, -1.635, -0.05], ["O", 0.2008, 0.0, -0.825, 0.1], ["O", 0.7008, 0.5, -0.825, -0.1], ["O", 0.2992, 0.5, 0.825, 0.1], ["O", 0.7992, 0.0, 0.825, -0.1], ["O", 0.1071, 0.1781, 1.635, 0.05], ["O", 0.1071, 0.8219, 1.635, 0.05], ["O", 0.6071, 0.3219, 1.635, -0.05], ["O", 0.6071, 0.6781, 1.635, -0.05]], "relaxed_in": "r²SCAN+rVV10"}, "bulk_crystal": {"cell": {"a": 6.295, "b": 6.989, "c": 6.682, "beta": 116.52}, "sites": [["Cu", "4e", 0.25, 0.25, 0], ["S", "4i", 0.1776, 0, 0.3293], ["O", "4i", 0.2676, 0, 0.1384], ["O", "8j", 0.0236, 0.1781, 0.2715]], "relaxed_in": "r²SCAN+rVV10", "starting_structure": "a calculated one from the Alexandria database"}}, "ground_state": {"method": "r²SCAN+rVV10", "program": "dft", "energy_above_hull_meV_per_atom": 148, "magnetic_order": "antiferromagnetic"}, "notes_on_the_results": {"notes": ["Where the edges lie is less sure than the gap, since other valleys may come close.", "In HSE06, by the DFT code, at the same positions and without spin–orbit coupling, the layer's gap is 2.84 eV. The crystal's gap in HSE06 is 2.77 eV.", "The cell given is the layer's magnetic one, with 2 times the area of its chemical cell.", "The remaining notes are on the crystal's structure and ground state.", "Another structure of this formula, one built by analogy in space group Pnma, lies 21 meV per atom below the crystal."]}, "run_times": {"this_property": ["r²SCAN+rVV10 single point, 5 runs (20 atoms, spin-polarised): from 10 s (80 k-points) to 14 s (16 k-points, cell with vacuum) on 16 vCPUs (AMD EPYC), summing to 62 s.", "r²SCAN+rVV10 relaxation in a fixed cell, 4 runs (20 atoms, 16 k-points, spin-polarised, cell with vacuum): from 17 s (4 steps) to 21 s (5 steps) on 16 vCPUs (AMD EPYC), summing to 76 s.", "r²SCAN+rVV10 single point with band energies, 2 runs (20 atoms, 16 k-points, spin-polarised, cell with vacuum): 19 s (bands at 10 k-points) and 50 s (bands at 56 k-points) on 16 vCPUs (AMD EPYC).", "HSE06 single point with band energies (20 atoms, 12 k-points, bands at 1 k-point, spin-polarised, cell with vacuum): 30 s on 32 vCPUs (AMD EPYC).", "HSE06 single point with band energies (20 atoms, 36 k-points, bands at 3 k-points, spin-polarised): 37 s on 16 vCPUs (AMD EPYC).", "Together these used 81 vCPU-minutes."]}}